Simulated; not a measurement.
{"formula": "ScNb6Sn6", "space_group": "P6/mmm", "property": "optical response and colour of a metal", "method": {"name": "r²SCAN", "program": "dft", "known_error": "In our tests on 21 metals, its reflectance near 633 nm missed the measured one by 4 percentage points in the median, but by 19 to 28 in copper, TiN and AuAl₂, and in an earlier test by 38 in VN."}, "notes": ["The spectrum is that of independent particles, without local fields or spin–orbit coupling. The free electrons' damping isn't calculated, but taken as 0.1 eV. The transitions between bands are smeared by 0.1 eV, and their lifetimes, which would smooth peaks and dips, are left out.", "A reflectance is a flat surface's at normal incidence, and the colour is that of its mirror reflection in daylight. They and ε are means over polarisations. The film is free-standing and has that mean ε, and the sunlight is AM1.5G. The sphere is far smaller than the wavelength, and a value for a range is a mean over photon energy.", "The lowest plasmon is taken as the first energy at which ε₁ rises through zero with an ε₂ under 2, or under 5 if that zero is sharp. The strongest peak of energy loss can lie far higher. Over 8 eV ε₁ often grazes zero, so the plasmon can be many eV wide, and another zero could have counted. Its energy hasn't been tested against measurement."], "values": {"unscreened_plasma_energy_of_free_electrons_eV": 2.34, "least_unscreened_plasma_energy_over_polarisations_eV": 2.23, "polarisation_of_plasmon_and_onset": "along c", "lowest_plasmon_eV": 15.7, "interband_onset_eV": null, "reflectance_percent": {"450 nm": 46, "550 nm": 48, "633 nm": 52, "650 nm": 52}, "permittivity_at_633_nm": {"ε1": 1.4, "ε2": 19}, "interband_ε2": {"0.5 eV": 61, "0.75 eV": 57, "1 eV": 38, "1.25 eV": 32, "1.5 eV": 31, "2 eV": 19, "3 eV": 15, "5 eV": 14}, "colour_CIELAB": {"L*": 75, "a*": 2, "b*": 3, "C*": 3}, "sunlight_absorbed_by_an_opaque_piece_percent": 44, "daylight_through_a_10_nm_film_percent": 26, "width_of_hyperbolic_range_eV": 0.0, "absorption_of_a_small_sphere_in_water_um2_per_um3": {"400 to 700 nm": 14, "700 to 1350 nm": 4.7}, "mean_interband_ε2_from_800_to_2500_nm": 43}, "structure": {"cell": {"a": 5.754, "c": 9.614}, "sites": [["Sc", "1a", 0, 0, 0], ["Nb", "6i", 0.5, 0, 0.2487], ["Sn", "2c", "1/3", "2/3", 0], ["Sn", "2d", "1/3", "2/3", 0.5], ["Sn", "2e", 0, 0, 0.3118]], "relaxed_in": "r²SCAN", "starting_structure": "a guess, made by putting other elements into another crystal's structure, and relaxing or resizing it with learned potentials"}, "ground_state": {"method": "r²SCAN", "program": "dft", "energy_above_hull_meV_per_atom": 0, "magnetic_order": "none"}, "notes_on_the_results": {"notes": ["The free electrons' plasma energy is 2.34 eV (2.2 across c and 2.6 along c). The plasmon is given for light polarised along c, where the crystal conducts best. That polarisation's ε₁ first rises through zero at 0.37 eV, but with an ε₂ of 54 that is too damped to count as a plasmon. The lowest zero that is sharp, or has little loss, is the plasmon at 15.70 eV.", "For light polarised along c, the ε₂ of the transitions between bands is already over 1 at 0.3 eV, the lowest energy that is looked at, so no onset is given. A clear window, in which it stays under 1 just above the plasmon, is looked for only where the plasmon lies under 5 eV.", "At 633 nm, depending on the polarisation, it reflects 50% across c and 54% along c, a contrast of 4 points.", "The absorption of a small sphere of it in water has no strong, clear peak between 0.5 and 5 eV, but rises to 37 μm² per μm³ by 5 eV. The sphere's plasmon needs ε₁ near −3.5 and a small ε₂.", "From 2.85 eV to 3.33 eV, ε₁ is negative for one polarisation and positive for another, and that is the widest of several such stretches. But to count as hyperbolic it has to be larger in size than ε₂ in both, and no such range is 0.05 eV wide. Within that stretch it comes nearest at 3.08 eV, where ε is 4.8 + 16i across c and −1.9 + 14i along c."]}, "run_times": {"this_property": ["r²SCAN single point with independent-particle optics (13 atoms, 320 k-points, 201 bands, k·p interpolation between the k-points): 1.8 min on 4 vCPUs (AMD EPYC)."]}}